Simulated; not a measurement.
{"series": "Loss of a proton from Cr(III) with 1 × sulfate, at a net charge of q", "what_changes": "the net charge q, by protons", "about": "These values are gathered from the members' own records, and the series may have further members that aren't given here. A pair of members is compared in the methods that have both. The methods disagree on it if two put it in opposite orders, each by more than any stated margin, and it's otherwise too close to tell if one is within that margin. Signs are counted likewise. A percentage is null where the mean size is within the margin. Agreement between methods doesn't show that they're right.", "quantities": [{"quantity": "pKa, with 12 outer waters", "methods_and_checks": ["Single points in def2-TZVPD and SMD water, with any CCSD(T) in a local approximation (DLPNO) and near its basis limit, on B3LYP-D4's structures and vibrations of the lowest forms that a learned potential proposed, at 25 °C. Any CCSD(T) has ωB97M-V's outer waters. All methods share their arrangements, which scatter by about 6 kJ/mol a solute, so small differences between members may be chance. Against 183 pKa values of complexes and oxoacids that were measured, or follow from measured constants, ωB97M-V's values with 12 outer waters were 1.6 powers of ten off on average (26% of their mean size), with a mean error of −0.3. The other methods' average misses were: PBE0-D3(BJ) 2.2, r²SCAN-D4 2.6, CCSD(T) 2.1 (on 81). Between like-charged cases that differ only in the ion or the ligand, the 1548 changes were off by 55% of their measured mean size, and 90% of the 1221 of a power of ten or more had the right sign. Within one oxidation state, the 563 changes were off by 80% of their measured mean size, and 85% of the 362 of a power of ten or more had the right sign. The check of ωB97M-V, whose marks were 2 powers of ten, 50% and 85%, was missed. "], "members": [{"member": "q = +2", "note": "[Cr(HSO₄)(H₂O)₅]²⁺ ⇌ [Cr(SO₄)(H₂O)₅]⁺ + H⁺. Its record lists a doubt.", "ωB97M-V": -3.9, "PBE0-D3(BJ)": -4.6, "r²SCAN-D4": -4.6}, {"member": "q = +1", "note": "[Cr(SO₄)(H₂O)₅]⁺ ⇌ [Cr(SO₄)(OH)(H₂O)₄] + H⁺. Its record lists a doubt.", "ωB97M-V": 6.2, "PBE0-D3(BJ)": 5.5, "r²SCAN-D4": 4.5}], "agreement": {"margin": 0.5, "all methods": {"on_each_member's_sign": {"agree": 2, "disagree": 0}, "on_each_pair's_order": {"agree": 1, "disagree": 0}}, "PBE0-D3(BJ) against ωB97M-V": {"on_each_member's_sign": {"agree": 2, "disagree": 0}, "on_each_pair's_order": {"agree": 1, "disagree": 0}, "mean_difference": -0.7, "mean_absolute_difference_as_percent_of_the_mean_size": 13.9, "mean_absolute_difference_in_changes_between_members_as_percent_of_their_mean_size": 0.0}, "r²SCAN-D4 against ωB97M-V": {"on_each_member's_sign": {"agree": 2, "disagree": 0}, "on_each_pair's_order": {"agree": 1, "disagree": 0}, "mean_difference": -1.2, "mean_absolute_difference_as_percent_of_the_mean_size": 23.8, "mean_absolute_difference_in_changes_between_members_as_percent_of_their_mean_size": 9.9}}}, {"quantity": "pKa, with no outer waters", "methods_and_checks": ["Single points in def2-TZVPD and SMD water, with any CCSD(T) in a local approximation (DLPNO) and near its basis limit, on B3LYP-D4's structures and vibrations of the lowest forms that a learned potential proposed, at 25 °C. Each species' form was chosen by ωB97M-V, allowing for outer waters, and so needn't be its lowest without them, or in another method. Against 184 pKa values of complexes and oxoacids that were measured, or follow from measured constants, ωB97M-V's values with no outer waters were 3.7 powers of ten off on average (61% of their mean size), with a mean error of −1.6. The other methods' average misses were: PBE0-D3(BJ) 3.7, r²SCAN-D4 3.6, LC-ωPBE-D3(BJ) 3.8, CCSD(T) 4.3 (on 98). Between like-charged cases that differ only in the ion or the ligand, the 1583 changes were off by 91% of their measured mean size, and 87% of the 1256 of a power of ten or more had the right sign. Within one oxidation state, the 564 changes were off by 118% of their measured mean size, and 85% of the 363 of a power of ten or more had the right sign. The check of ωB97M-V, whose marks were 2 powers of ten, 50% and 85%, was missed. "], "members": [{"member": "q = +2", "note": "[Cr(HSO₄)(H₂O)₅]²⁺ ⇌ [Cr(SO₄)(H₂O)₅]⁺ + H⁺. Its record lists a doubt.", "ωB97M-V": -11.1, "PBE0-D3(BJ)": -9.2, "r²SCAN-D4": -10.6, "LC-ωPBE-D3(BJ)": -8.9}, {"member": "q = +1", "note": "[Cr(SO₄)(H₂O)₅]⁺ ⇌ [Cr(SO₄)(OH)(H₂O)₄] + H⁺. Its record lists a doubt.", "ωB97M-V": -1.4, "PBE0-D3(BJ)": 1.4, "r²SCAN-D4": -0.1, "LC-ωPBE-D3(BJ)": 1.5}], "agreement": {"margin": 0.5, "all methods": {"on_each_member's_sign": {"agree": 1, "disagree": 1}, "on_each_pair's_order": {"agree": 1, "disagree": 0}}, "PBE0-D3(BJ) against ωB97M-V": {"on_each_member's_sign": {"agree": 1, "disagree": 1}, "on_each_pair's_order": {"agree": 1, "disagree": 0}, "mean_difference": 2.35, "mean_absolute_difference_as_percent_of_the_mean_size": 37.6, "mean_absolute_difference_in_changes_between_members_as_percent_of_their_mean_size": 9.3}, "r²SCAN-D4 against ωB97M-V": {"on_each_member's_sign": {"agree": 1, "disagree": 0, "too_close_to_tell": 1}, "on_each_pair's_order": {"agree": 1, "disagree": 0}, "mean_difference": 0.9, "mean_absolute_difference_as_percent_of_the_mean_size": 14.4, "mean_absolute_difference_in_changes_between_members_as_percent_of_their_mean_size": 8.2}, "LC-ωPBE-D3(BJ) against ωB97M-V": {"on_each_member's_sign": {"agree": 1, "disagree": 1}, "on_each_pair's_order": {"agree": 1, "disagree": 0}, "mean_difference": 2.55, "mean_absolute_difference_as_percent_of_the_mean_size": 40.8, "mean_absolute_difference_in_changes_between_members_as_percent_of_their_mean_size": 7.2}}}]}